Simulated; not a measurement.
{"formula": "MgV2O4", "space_group": "P1", "property": "Bader charges", "method": {"name": "r²SCAN+U (U = 1 eV on V), with Bader's analysis of the density", "program": "our DFT code", "known_error": "In our tests on over 100 crystals, our DFT code's and VASP's mean charges of an element differed by 0.01 e in the median, and by about 0.3 e at most, in perchlorates, where our DFT code's match a calculation with all the electrons."}, "notes": ["Sites are numbered by element in the order of the structure's list, and are given only where an element's atoms differ by 0.05 e or more.", "A Bader charge is not an oxidation state: in a salt it's usually smaller, and in an alloy it also counts how the atoms share the space.", "Our own script averages the atoms' charges, and gives any maximum of the density on a bond between two like atoms of a non-metal or metalloid to those atoms.", "The remaining notes are on the crystal's structure and ground state.", "In our tests on oxides, the gap in r²SCAN with a U missed measured ones by 0.5 eV on average, and was about as often too wide as too narrow.", "r²SCAN+U can choose the wrong magnetic order, or give one to a crystal that really has none.", "With a U, an order of the d orbitals can distort a crystal far more than it really does."], "structure": {"cell": {"a": 5.936, "b": 5.938, "c": 14.663, "alpha": 89.62, "beta": 89.63, "gamma": 60.23}, "sites": [["Mg", "1a", 0, 0, 0], ["Mg", "1a", 0.0009, 0.9966, 0.6225], ["Mg", "1a", 0.3263, 0.3366, 0.3339], ["Mg", "1a", 0.3336, 0.3321, 0.7061], ["Mg", "1a", 0.6656, 0.6669, 0.0425], ["Mg", "1a", 0.9971, 0.0018, 0.3767], ["V", "1a", 0.0016, 0.4945, 0.4982], ["V", "1a", 0.1608, 0.1657, 0.1652], ["V", "1a", 0.1618, 0.674, 0.1643], ["V", "1a", 0.3332, 0.3332, 0.9561], ["V", "1a", 0.3358, 0.8324, 0.8313], ["V", "1a", 0.4983, 0.0007, 0.4984], ["V", "1a", 0.4982, 0.4945, 0.4976], ["V", "1a", 0.6632, 0.67, 0.2885], ["V", "1a", 0.669, 0.1668, 0.1649], ["V", "1a", 0.6689, 0.6633, 0.6643], ["V", "1a", 0.8309, 0.832, 0.8311], ["V", "1a", 0.8327, 0.334, 0.8311], ["O", "1a", 0.0133, 0.4995, 0.2447], ["O", "1a", 0.1546, 0.6839, 0.9096], ["O", "1a", 0.1663, 0.1513, 0.9108], ["O", "1a", 0.1697, 0.1847, 0.4213], ["O", "1a", 0.1769, 0.6449, 0.424], ["O", "1a", 0.3082, 0.8395, 0.0869], ["O", "1a", 0.3297, 0.331, 0.0865], ["O", "1a", 0.3377, 0.3183, 0.574], ["O", "1a", 0.3648, 0.8124, 0.5792], ["O", "1a", 0.4847, 0.0226, 0.2427], ["O", "1a", 0.4873, 0.4929, 0.2429], ["O", "1a", 0.5038, 0.5208, 0.7517], ["O", "1a", 0.515, 0.9752, 0.7546], ["O", "1a", 0.6377, 0.1805, 0.4215], ["O", "1a", 0.6605, 0.6755, 0.4189], ["O", "1a", 0.6738, 0.6602, 0.906], ["O", "1a", 0.6847, 0.1625, 0.9118], ["O", "1a", 0.8172, 0.3547, 0.5765], ["O", "1a", 0.8278, 0.8074, 0.5808], ["O", "1a", 0.8424, 0.8468, 0.0892], ["O", "1a", 0.846, 0.3083, 0.0886], ["O", "1a", 0.9719, 0.5054, 0.7505], ["O", "1a", 0.994, 0.0031, 0.7587], ["O", "1a", 0.9982, 0.006, 0.2416]], "relaxed_in": "r²SCAN+U (U = 1 eV on V)", "starting_structure": "a calculated one from the Materials Project"}, "values": {"mean_charges_e": {"Mg": 1.75, "V": 1.93, "O": -1.4}, "charges_of_unlike_sites_e": {"O1": -1.37, "O2": -1.37, "O3": -1.37, "O4": -1.47, "O5": -1.46, "O6": -1.46, "O7": -1.33, "O8": -1.4, "O9": -1.41, "O10": -1.37, "O11": -1.38, "O12": -1.4, "O13": -1.39, "O14": -1.45, "O15": -1.33, "O16": -1.4, "O17": -1.37, "O18": -1.41, "O19": -1.41, "O20": -1.46, "O21": -1.45, "O22": -1.39, "O23": -1.4, "O24": -1.4}, "mean_basin_volumes_Å3": {"Mg": 5.0, "V": 8.1, "O": 13.4}}, "ground_state": {"method": "r²SCAN+U", "program": "our DFT code", "energy_above_hull_meV_per_atom": 27, "magnetic_order": "ferrimagnetic"}, "notes_on_the_results": {"notes": ["The remaining notes are on the crystal's structure and ground state.", "The crystal's relaxation began in space group P3m1 with 42 atoms in the primitive cell, and didn't keep that symmetry.", "The crystal lies 27 meV per atom above another structure of this formula, one from the Materials Project in space group I4_1/a."]}, "run_times": {"this_property": ["Our DFT code, r²SCAN+U single point with Bader charges (42 atoms, 128 k-points, spin-polarised): 7.8 min on 16 vCPUs (AMD EPYC)."]}}